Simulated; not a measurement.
{"material": "GaN with La on 16.7% of the cation sites, as a (0001) film at -1% biaxial strain", "series": ["GaN with 8 X on cation sites, in a cell of 48 formula units, as a film at -1% strain: the element X changes", "Wurtzites with 8 La on cation sites, in a cell of 48 formula units, as a film at -1% strain: the host changes", "GaN with n La on cation sites, in a cell of 48 formula units, as a film at -1% strain: the number n changes", "GaN with 8 La on cation sites, in a cell of 48 formula units, as a film: the strain changes"], "method": "Plane-wave PAW DFT in our DFT code, with static nuclei, in a neutral periodic cell of 48 formula units, Ga40La8N48. Structures were searched with the learned potential PET-MAD, which also proposed the steps, and relaxed on r²SCAN+rVV10's forces at the k-point (¼, ¼, ¼). Values in r²SCAN, PBEsol and LDA are each relaxed again in that functional, on its own lattice, and HSE06's are single points on the r²SCAN+rVV10 structures. Energies, gaps and charges are taken on four k-points that include Γ, after a search for lower electronic states, which also tries spin in the main method, and in the others if the gap is narrow. A gap is between the last filled and the first empty level there, a defect's included. The smooth cutoff is centred at 570 eV, or 510 eV in HSE06. The film is a bulk cell with no surfaces, whose plane is held at this strain from the same composition's stress-free wurtzite phase (positive is tensile). Its height is free. The cations are in one fixed quasi-random arrangement. Coordinations are Hoppe's effective ones, with their weighted bond lengths. The layered structure is the wurtzite's own cell, relaxed with each column's mean buckling held at zero, so it needn't be a minimum. Two cells' levels are lined up by the mean electrostatic potential at their N atoms. There is no vibrational, surface or interface energy.", "known_errors": ["The checks against measurements give mean differences, for r²SCAN+rVV10 unless another method is named. Our marks were set beforehand. A value's is in brackets, and changes between compositions or stresses have to be within 50% of their size, with 80% going the right way.", "The lattice constant a, against AlScN and GaScN films: 0.8% off on 13 values (mark 1%); the changes are 31% off; 9 of 9 go the right way. This met our marks.", "The ratio c/a, against AlScN, AlBN, GaScN and ZnMgO films: 0.9% off on 20 values (mark 1.5%); the changes are 33% off; 12 of 12 go the right way. This met our marks.", "The HSE06 gap, against AlScN, AlBN, AlYN and ZnMgO films: 12% off on 13 values (mark 10%); the changes are 39% off; 7 of 8 go the right way. This missed our marks.", "The dopant's share past which rock salt is lower than wurtzite, against where it first appears in films: 33% off on 4 values (mark 25%). This missed our marks. It's 49% against 35 to 40% in AlScN, 37% against 58% in ZnMgO, and 19% against 30% in AlCrN.", "Other dopants weren't checked, nor the effects of vacancies or strain.", "VASP's r²SCAN+rVV10 differs by 1% on 7 energies (of 339 meV per formula unit on average).", "In undoped crystals, on 33 energies (of 350 meV per formula unit on average), the differences from the RPA are 3% for r²SCAN+rVV10, 5% for r²SCAN, 9% for PBEsol, 6% for LDA and 4% for HSE06.", "A doped cell's stress-free phases are searched twice, the second time harder. So a lower form may remain.", "Another quasi-random arrangement of the dopants changed 36 energies between phases by 5% on average, and 27 meV per formula unit at most."], "energy_over_the_wurtzite_phase_meV_per_formula_unit": {"layered hexagonal (held flat)": {"r²SCAN+rVV10": 467.1, "r²SCAN": 449.2, "PBEsol": 442.9, "LDA": 467.1, "HSE06": 458.5, "methods_agree_on_the_sign": "yes"}}, "lowest_of_these": {"r²SCAN+rVV10": "wurtzite", "r²SCAN": "wurtzite", "PBEsol": "wurtzite", "LDA": "wurtzite", "HSE06": "wurtzite"}, "changes": {"from": "GaN with La on 16.7% of the cation sites, as a (0001) film at 0% biaxial strain", "the layered hexagonal (held flat) phase's energy over the wurtzite phase's, in meV per formula unit": {"r²SCAN+rVV10": 18.5, "r²SCAN": 15.0, "PBEsol": 19.7, "LDA": 20.6, "HSE06": 14.2, "methods_agree_on_the_sign": "yes"}, "the wurtzite phase's gap, in eV": {"r²SCAN+rVV10": 0.0, "r²SCAN": 0.01, "PBEsol": 0.0, "LDA": 0.0, "HSE06": 0.01, "methods_agree_on_the_sign": "too close to tell"}, "the wurtzite phase's last filled and first empty levels, in eV": {"HSE06": [0.04, 0.05]}}, "phases": {"wurtzite": {"search": "PET-MAD relaxed 17 starts, of which 17 kept this phase, and r²SCAN+rVV10 refined 1.", "r²SCAN+rVV10": {"a_A": 3.28, "c_A": 5.37, "c_over_a": 1.637, "mean_u": 0.3769, "least_and_most_buckling_of_a_column_A": [0.19, 0.81], "volume_per_cation_site_A3": 25.01, "by_element": {"Ga": {"coordination": 4.0, "bond_A": 1.957, "bader_charge_e": 1.63}, "La": {"coordination": 4.0, "bond_A": 2.337, "bader_charge_e": 1.84}, "N": {"coordination": 3.5, "bond_A": 1.97, "bader_charge_e": -1.67}}, "mean_stress_in_the_plane_GPa": -3.2}, "r²SCAN": {"a_A": 3.289, "c_A": 5.382}, "PBEsol": {"a_A": 3.283, "c_A": 5.369}, "LDA": {"a_A": 3.252, "c_A": 5.322}, "gap_eV": {"r²SCAN+rVV10": 1.66, "r²SCAN": 1.67, "PBEsol": 1.24, "LDA": 1.38, "HSE06": 2.54}}, "layered hexagonal (held flat)": {"r²SCAN+rVV10": {"a_A": 3.28, "c_A": 5.698, "c_over_a": 1.737, "mean_u": 0.5, "least_and_most_buckling_of_a_column_A": [0.0, 0.0], "volume_per_cation_site_A3": 26.54, "by_element": {"Ga": {"coordination": 3.3, "bond_A": 1.893, "bader_charge_e": 1.61}, "La": {"coordination": 3.8, "bond_A": 2.343, "bader_charge_e": 1.87}, "N": {"coordination": 2.8, "bond_A": 1.897, "bader_charge_e": -1.66}}, "mean_stress_in_the_plane_GPa": -6.2}, "r²SCAN": {"a_A": 3.289, "c_A": 5.793}, "PBEsol": {"a_A": 3.283, "c_A": 5.679}, "LDA": {"a_A": 3.252, "c_A": 5.603}, "gap_eV": {"r²SCAN+rVV10": 1.3, "r²SCAN": 1.36, "PBEsol": 0.94, "LDA": 1.01, "HSE06": 2.1}, "last_filled_and_first_empty_levels'_shifts_from_the_wurtzite_phase_eV": {"HSE06": [0.14, -0.3]}}}, "r²SCAN+rVV10_structure_of_the_wurtzite_phase": {"cell_A": [[9.84, 0.0, 0.0], [0.0, 11.362, 0.0], [0.0, 0.0, 10.739]], "fractional_positions": {"Ga": "0.0023 0.0002 0.9971; 0.1596 0.2466 0.9952; 0.9943 0.1608 0.2426; 0.1615 0.4065 0.2412; 0.9914 0.9996 0.4979; 0.1497 0.2513 0.4927; 0.9949 0.1663 0.7471; 0.1633 0.4067 0.7535; 0.0098 0.5048 0.9939; 0.1581 0.7551 0.0041; 0.0045 0.6771 0.2463; 0.1568 0.9280 0.2445; 0.9943 0.5012 0.5095; 0.1499 0.7602 0.5017; 0.9946 0.6687 0.7495; 0.1514 0.9220 0.7557; 0.3265 0.9990 0.9985; 0.4968 0.2523 0.0067; 0.3263 0.1773 0.2415; 0.5113 0.3981 0.2439; 0.5085 0.2443 0.4881; 0.3253 0.1564 0.7518; 0.3277 0.4890 0.0169; 0.4957 0.7517 0.9970; 0.5013 0.9298 0.2535; 0.5109 0.7550 0.5169; 0.5007 0.9207 0.7521; 0.8307 0.2544 0.9873; 0.6715 0.1588 0.2563; 0.6767 0.9945 0.4982; 0.8329 0.2484 0.5088; 0.6674 0.1585 0.7373; 0.8442 0.4210 0.7520; 0.6658 0.5025 0.0013; 0.8467 0.7505 0.9930; 0.8445 0.9197 0.2560; 0.6779 0.5004 0.5164; 0.8358 0.7477 0.5107; 0.6784 0.6746 0.7549; 0.8423 0.9145 0.7442", "La": "0.3326 0.0090 0.4961; 0.5168 0.3899 0.7581; 0.3264 0.6718 0.2442; 0.3297 0.4843 0.4793; 0.3232 0.6737 0.7539; 0.6700 0.0051 0.0006; 0.8492 0.4100 0.2565; 0.6696 0.6819 0.2555", "N": "0.9966 0.0046 0.1811; 0.1534 0.2454 0.1781; 0.9905 0.1623 0.4322; 0.1193 0.4036 0.4187; 0.9965 0.0071 0.6822; 0.1608 0.2432 0.6832; 0.9955 0.1649 0.9311; 0.1660 0.4103 0.9383; 0.0348 0.5222 0.1720; 0.1457 0.7739 0.1802; 0.9948 0.6626 0.4350; 0.1380 0.9133 0.4235; 0.0086 0.5019 0.6936; 0.1307 0.7697 0.6802; 0.0063 0.6655 0.9310; 0.1635 0.9182 0.9403; 0.3295 0.0091 0.1938; 0.5063 0.2336 0.1869; 0.3268 0.2089 0.4190; 0.5427 0.4027 0.4301; 0.3233 0.9911 0.7114; 0.4915 0.2020 0.6620; 0.3313 0.1681 0.9390; 0.4947 0.4187 0.9684; 0.3369 0.4638 0.2015; 0.4969 0.7857 0.1686; 0.3308 0.6941 0.4786; 0.5259 0.9057 0.4329; 0.3214 0.4792 0.6922; 0.5263 0.7635 0.6944; 0.3260 0.6586 0.9838; 0.4750 0.9074 0.9290; 0.6745 0.9968 0.2162; 0.8273 0.2226 0.1678; 0.6751 0.1606 0.4399; 0.8348 0.4144 0.4733; 0.6740 0.9950 0.6905; 0.8308 0.2518 0.6914; 0.6575 0.1998 0.9142; 0.8391 0.4226 0.9415; 0.6536 0.4929 0.1776; 0.8588 0.7668 0.1732; 0.6694 0.6630 0.4708; 0.8361 0.9090 0.4414; 0.6914 0.5143 0.6973; 0.8379 0.7523 0.6912; 0.6696 0.6708 0.9436; 0.8592 0.9067 0.9233"}}, "run_times": ["one phase's search with PET-MAD, and its r²SCAN+rVV10 relaxations in our DFT code (96 atoms): 172 s on 4 vCPUs (AMD EPYC).", "one phase's search with PET-MAD, and its r²SCAN+rVV10 relaxations in our DFT code (96 atoms): 126 s on 8 vCPUs (AMD EPYC).", "one phase's r²SCAN+rVV10 relaxations in our DFT code as a clamped film, with starts and steps from PET-MAD (96 atoms): 167 s on 8 vCPUs (AMD EPYC).", "one route's r²SCAN+rVV10 relaxations and elastic bands in our DFT code, with starts and steps from PET-MAD (96 atoms): 1,316 s on 8 vCPUs (AMD EPYC).", "r²SCAN+rVV10 single points in our DFT code, with a search for lower electronic states and Bader charges (96 atoms): 810 s on 8 vCPUs (Intel Xeon).", "the phases, bands and saddle relaxed again in r²SCAN, in our DFT code, with steps from PET-MAD (96 atoms): 1,768 s on 8 vCPUs (Intel Xeon).", "r²SCAN single points in our DFT code, with a search for lower electronic states (96 atoms): 400 s on 8 vCPUs (Intel Xeon).", "the phases, bands and saddle relaxed again in PBEsol, in our DFT code, with steps from PET-MAD (96 atoms): 534 s on 8 vCPUs (Intel Xeon).", "PBEsol single points in our DFT code, with a search for lower electronic states (96 atoms): 71 s on 8 vCPUs (Intel Xeon).", "the phases, bands and saddle relaxed again in LDA, in our DFT code, with steps from PET-MAD (96 atoms): 2,582 s on 8 vCPUs (Intel Xeon).", "LDA single points in our DFT code, with a search for lower electronic states (96 atoms): 451 s on 8 vCPUs (Intel Xeon).", "HSE06 single points in our DFT code, with a search for lower electronic states (96 atoms): 2,791 s on 16 vCPUs (AMD EPYC)."]}